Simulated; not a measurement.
{"material": "amorphous SiO₂/largely crystalline HfO₂ with an oxide layer of 50% Dy and 50% Zr, at 3.6×10¹⁴ cations/cm²", "family": "thinner and thicker dipole layers between amorphous silica and largely crystalline hafnia", "design": {"dopant": "Dy", "codopant": "Zr", "share": 50, "cations": 4}, "added_cations_1e14_per_cm2": {"Dy": 1.81, "Zr": 1.81}, "method": "Learned potentials made this structure. NEP89 quenched the two films, and PET-MAD relaxed them, and then, with every mass set to 25 u, melted the middle of the stack at 5000 K, held it at 3200 K for 4.5 ps, cooled it to 1400 K in 9 ps and then to 100 K, and relaxed it. r²SCAN in our DFT code at 500 eV (PAW, Γ point, dipole correction) then relaxed it for up to 12 steps, towards 0.12 eV/Å. Atoms tagged 0 stayed where the potentials put them, and those tagged 2 moved as one body. The undoped stacks' and crystalline oxides' values were calculated beforehand in our DFT code, with the same PAW files. A threshold shift is the vacuum step of a blank, which is the same stack with a layer of HfO₂, less this stack's. The learned potential is poor for open 4f shells, so it melted Y in place of Dy, and only the DFT relaxation tells the two apart. There Dy is trivalent, with its 4f electrons held in the core, so their levels are left out of the gap. The blank's layer has as many cations as this one. What HSE06 adds to the blank is taken from a blank with eight. No cell was tested for whether bonds still join the silica to the hafnia.", "check_against_measurements": "At this dose the method failed its check. With La, Al and Y, mean shifts from the blank were 0.165 V off, where predicting no shift gives 0.166, though the three came out in the measured order. From the stack with no layer, which wasn't the check's zero, they were 0.05 V off. The measured values were interpolated or scaled from other doses, and the other elements and quantities are unchecked at this one. Measured with Dy alone, in other stacks: about −0.25 V from a 1 nm cap, of which an unknown share reached the interface (Van Elshocht et al., Journal of Vacuum Science and Technology B 27, 209, 2009). No measured shift was compared for Zr.", "limits": "There is no silicon channel, gate metal or fixed charge, and the layer was put at the interface by hand. The potentials have no explicit long-range electrostatics. PET-MAD's energies favour large dipoles more than r²SCAN's do, so it probably exaggerates differences between layers. The slab's free faces can set its gap. The melt's height is fixed by an assumed volume for each oxide, which the added thickness mostly repeats.", "note": "This is one small glass. Its step scatters from glass to glass by 0.6 to 1.2 V, depending on the layer, so only the mean of many is a prediction. A state's shares are as our DFT code divides it among the atoms, and another division would give other shares.", "caution": "Some of these results are doubtful; see the notes after them.", "zero_of_the_shifts": "The blank only adds HfO₂ to HfO₂, which should shift nothing, yet its vacuum step lies 0.21 ± 0.05 V from that of the stack with no layer, for an unknown cause. So the zero of these shifts is unsure by about that much, and those from the blank were mostly more negative than the measured ones. This layer's mean shift is negative from the blank and positive from the stack with no layer, so the calculation doesn't show which way it moves a threshold.", "threshold_shift_of_all_cells_V": {"mean": -0.064, "standard_error": 0.065, "cells": 128, "mean_from_the_stack_with_no_layer": 0.15}, "r2SCAN": {"vacuum_step_hafnia_less_silica_eV": -0.94, "slab_gap_eV": 4.227, "highest_filled_state_shares": {"O": 0.95, "Si": 0.0, "Hf": 0.05, "Dy": 0.0, "Zr": 0.0}, "lowest_empty_state_shares": {"O": 0.34, "Si": 0.02, "Hf": 0.08, "Dy": 0.01, "Zr": 0.56}, "threshold_shift_V": -0.721, "largest_force_left_eV_per_angstrom": 0.204, "dopants": {"Dy": {"effective_coordination_number": 4.84, "oxygen_bond_angstrom": 2.246, "share_of_its_oxygens_on_Si": 0.5, "share_of_its_oxygens_on_Hf": 0.6}, "Zr": {"effective_coordination_number": 4.91, "oxygen_bond_angstrom": 2.057, "share_of_its_oxygens_on_Si": 0.5, "share_of_its_oxygens_on_Hf": 0.5}}, "Si_O_Si_bridges": 41, "oxygens_on_one_Si": 14, "O_O_bonds": 0}, "structure_from_the_learned_potentials": {"cell_angstrom": [10.5, 10.5, 28.0], "elements": "O Si O O O O Si O O O Si O O O Si O O Si O Si O Si O O O Si O Si Si O Si Si O O O O Si O O O O O Si O O O O O Si Si Si Si O O O O O O O O Si O O Si Si Si O O Si O Si O O Hf O Hf Hf Hf Hf O Hf O Hf Hf O O Hf O Hf O Hf O Hf O O Hf O O O Hf O Hf O O O O O O O O O O Hf O O O O O O O O O O O Hf Hf Hf O Hf O O Hf O O O O Hf O Hf O Hf O O O Dy Dy O O O O Zr O O O Zr", "tags": "01010000100110100100010101110100001000111101111011010101101111101001001111221122122112121211222211111221222112212122211112221221111212111222212111111111111", "positions_angstrom": [[2.121, 7.28, 5.295], [6.559, 8.649, 9.998], [10.264, 1.556, 8.03], [7.075, 5.584, 13.398], [2.691, 8.242, 7.785], [8.355, 8.876, 6.85], [4.831, 10.38, 6.179], [0.05, 10.174, 6.07], [8.013, 8.088, 14.446], [6.27, 8.581, 8.418], [0.687, 0.964, 6.807], [2.74, 9.122, 11.406], [1.472, 2.757, 10.013], [10.127, 7.461, 5.666], [2.493, 7.489, 11.107], [0.096, 8.623, 8.082], [5.405, 4.219, 6.445], [5.243, 6.068, 10.216], [1.073, 3.748, 7.635], [0.381, 2.865, 8.79], [3.674, 9.359, 5.601], [8.937, 2.93, 10.884], [3.021, 3.514, 5.772], [6.431, 7.09, 16.593], [0.8, 4.905, 5.312], [8.505, 4.826, 12.991], [8.835, 3.785, 14.129], [4.223, 10.356, 14.065], [0.868, 6.426, 5.879], [8.076, 4.098, 11.581], [1.425, 3.586, 6.06], [3.498, 0.993, 8.402], [4.831, 1.484, 5.705], [4.603, 10.494, 7.772], [7.922, 9.374, 10.445], [6.742, 6.724, 6.688], [9.913, 8.779, 6.62], [4.023, 2.496, 8.004], [3.449, 0.717, 9.989], [5.333, 4.939, 11.372], [10.306, 10.3, 11.301], [1.645, 4.302, 12.356], [6.857, 8.356, 6.932], [3.834, 6.851, 10.496], [3.232, 5.244, 16.759], [9.553, 3.504, 9.491], [6.472, 7.105, 10.496], [1.055, 6.288, 7.498], [0.973, 5.646, 13.096], [5.451, 5.164, 12.996], [1.317, 7.613, 8.388], [4.427, 5.518, 17.8], [0.813, 2.128, 5.657], [5.824, 4.755, 17.312], [2.126, 0.716, 7.549], [4.35, 0.368, 12.517], [2.012, 1.71, 12.437], [6.137, 9.443, 5.936], [8.242, 1.482, 10.677], [1.371, 7.356, 9.956], [4.009, 10.187, 11.11], [10.182, 2.661, 11.908], [4.809, 3.982, 13.842], [5.452, 5.758, 7.059], [8.69, 0.029, 11.311], [3.242, 7.932, 6.267], [4.287, 6.706, 6.452], [5.301, 9.428, 10.616], [4.372, 2.923, 6.461], [5.309, 5.519, 8.665], [1.267, 2.882, 11.638], [4.834, 6.571, 13.508], [0.794, 4.475, 18.94], [7.821, 5.66, 17.379], [2.549, 3.298, 20.684], [4.299, 4.713, 21.169], [1.318, 9.316, 15.69], [9.576, 3.147, 18.664], [4.299, 9.96, 21.183], [6.053, 5.825, 20.889], [6.112, 8.349, 18.488], [9.548, 3.295, 20.688], [0.799, 4.71, 21.169], [4.306, 0.716, 17.226], [5.308, 9.215, 14.374], [2.549, 0.573, 20.887], [9.769, 8.182, 18.487], [4.298, 8.586, 22.655], [2.485, 8.536, 18.54], [7.795, 3.337, 22.642], [6.187, 7.528, 14.646], [4.396, 7.053, 18.351], [9.55, 2.044, 22.271], [2.548, 8.547, 20.699], [4.296, 3.341, 22.64], [0.8, 9.958, 21.183], [9.964, 9.217, 16.667], [7.86, 7.178, 18.721], [0.59, 1.876, 18.465], [1.057, 5.784, 16.886], [8.296, 0.003, 12.877], [7.801, 4.71, 21.173], [0.799, 6.145, 22.7], [7.868, 9.657, 18.939], [4.3, 0.902, 22.7], [6.046, 3.3, 20.685], [6.047, 8.548, 20.7], [1.086, 3.737, 16.501], [7.751, 4.525, 19.09], [0.8, 0.9, 22.701], [0.802, 3.339, 22.64], [8.836, 3.843, 16.939], [2.549, 7.292, 22.279], [1.971, 7.653, 16.492], [7.805, 6.144, 22.703], [9.549, 0.567, 20.892], [6.051, 0.573, 20.889], [0.993, 7.049, 18.651], [4.264, 1.92, 18.911], [2.698, 9.711, 14.142], [0.798, 9.529, 19.084], [9.55, 5.823, 20.885], [9.547, 8.544, 20.698], [4.299, 6.146, 22.699], [5.974, 3.095, 18.635], [7.798, 9.958, 21.185], [6.05, 2.048, 22.27], [8.533, 0.878, 15.805], [2.237, 2.968, 18.465], [7.875, 1.965, 18.85], [2.585, 10.079, 17.096], [2.55, 2.049, 22.269], [4.318, 9.584, 19.002], [2.548, 5.825, 20.884], [3.165, 2.392, 16.796], [6.004, 9.797, 17.09], [7.565, 0.557, 17.463], [7.8, 0.899, 22.705], [9.551, 7.291, 22.279], [0.799, 8.586, 22.655], [6.051, 7.294, 22.28], [4.176, 4.49, 19.055], [7.794, 8.585, 22.656], [9.648, 6.473, 16.973], [3.087, 3.664, 15.058], [9.932, 2.618, 15.39], [6.077, 1.857, 17.074], [1.824, 6.871, 12.425], [4.316, 1.016, 15.14], [0.238, 8.85, 13.947], [9.001, 9.745, 14.568], [1.33, 5.48, 14.665], [9.865, 5.748, 12.773], [0.404, 0.731, 14.546], [1.139, 10.4, 12.793]]}, "structure_after_r2SCAN": {"cell_angstrom": [10.5, 10.5, 28.0], "elements": "O Si O O O O Si O O O Si O O O Si O O Si O Si O Si O O O Si O Si Si O Si Si O O O O Si O O O O O Si O O O O O Si Si Si Si O O O O O O O O Si O O Si Si Si O O Si O Si O O Hf O Hf Hf Hf Hf O Hf O Hf Hf O O Hf O Hf O Hf O Hf O O Hf O O O Hf O Hf O O O O O O O O O O Hf O O O O O O O O O O O Hf Hf Hf O Hf O O Hf O O O O Hf O Hf O Hf O O O Dy Dy O O O O Zr O O O Zr", "tags": "01010000100110100100010101110100001000111101111011010101101111101001001111221122122112121211222211111221222112212122211112221221111212111222212111111111111", "positions_angstrom": [[2.121, 7.28, 5.295], [6.56, 8.578, 9.998], [10.264, 1.556, 8.03], [6.831, 5.453, 13.233], [2.691, 8.242, 7.785], [8.355, 8.876, 6.85], [4.831, 10.38, 6.179], [0.05, 10.174, 6.07], [7.92, 7.765, 14.183], [6.27, 8.581, 8.418], [0.687, 0.964, 6.807], [2.719, 9.033, 11.24], [1.404, 2.747, 10.085], [10.127, 7.461, 5.666], [2.444, 7.405, 11.039], [0.096, 8.623, 8.082], [5.405, 4.219, 6.445], [5.192, 6.009, 10.208], [1.073, 3.748, 7.635], [0.381, 2.865, 8.79], [3.674, 9.359, 5.601], [8.863, 2.814, 10.829], [3.021, 3.514, 5.772], [6.419, 6.571, 16.358], [0.8, 4.905, 5.312], [8.312, 4.774, 12.838], [8.656, 3.888, 14.093], [4.168, 9.985, 13.883], [0.868, 6.426, 5.879], [7.897, 3.903, 11.504], [1.425, 3.586, 6.06], [3.498, 0.993, 8.402], [4.831, 1.484, 5.705], [4.603, 10.494, 7.772], [7.962, 9.235, 10.418], [6.742, 6.724, 6.688], [9.913, 8.779, 6.62], [4.023, 2.496, 8.004], [3.416, 0.705, 9.974], [5.173, 4.802, 11.274], [10.372, 10.268, 11.141], [1.41, 4.301, 12.417], [6.857, 8.356, 6.932], [3.79, 6.797, 10.436], [3.057, 4.585, 16.559], [9.536, 3.471, 9.499], [6.412, 7.048, 10.528], [1.055, 6.288, 7.498], [0.69, 5.705, 12.95], [5.207, 4.894, 12.914], [1.317, 7.613, 8.388], [4.282, 4.88, 17.55], [0.813, 2.128, 5.657], [5.713, 4.178, 17.079], [2.126, 0.716, 7.549], [4.184, 0.268, 12.445], [1.919, 1.772, 12.62], [6.137, 9.443, 5.936], [8.238, 1.348, 10.567], [1.302, 7.27, 9.924], [3.974, 10.102, 11.009], [10.057, 2.552, 11.94], [4.656, 3.603, 13.641], [5.452, 5.758, 7.059], [8.75, -0.077, 11.22], [3.242, 7.932, 6.267], [4.287, 6.706, 6.452], [5.331, 9.423, 10.597], [4.372, 2.923, 6.461], [5.309, 5.519, 8.665], [1.146, 2.864, 11.713], [4.574, 6.253, 13.522], [0.715, 3.775, 18.673], [7.745, 5.066, 17.148], [2.447, 2.638, 20.457], [4.197, 4.052, 20.943], [1.339, 8.602, 15.403], [9.509, 2.477, 18.423], [4.197, 9.299, 20.956], [5.951, 5.164, 20.663], [6.023, 7.716, 18.244], [9.446, 2.634, 20.461], [0.697, 4.05, 20.943], [4.166, 0.12, 17.108], [5.326, 8.919, 14.049], [2.447, -0.088, 20.66], [9.691, 7.542, 18.233], [4.196, 7.926, 22.428], [2.38, 7.932, 18.305], [7.693, 2.677, 22.416], [6.108, 7.171, 14.48], [4.338, 6.406, 18.12], [9.448, 1.384, 22.045], [2.446, 7.886, 20.473], [4.194, 2.68, 22.414], [0.698, 9.298, 20.956], [10.004, 8.555, 16.329], [7.741, 6.538, 18.532], [0.537, 1.279, 18.142], [0.998, 5.266, 16.429], [8.401, -0.11, 12.797], [7.699, 4.05, 20.946], [0.697, 5.484, 22.474], [7.759, 9.035, 18.668], [4.198, 0.241, 22.473], [5.944, 2.64, 20.459], [5.945, 7.887, 20.473], [0.964, 3.389, 15.55], [7.642, 3.885, 18.846], [0.698, 0.24, 22.475], [0.7, 2.678, 22.414], [8.824, 3.24, 16.726], [2.447, 6.631, 22.052], [2.131, 7.089, 16.355], [7.703, 5.484, 22.477], [9.447, -0.093, 20.665], [5.949, -0.088, 20.663], [0.91, 6.443, 18.369], [4.191, 1.269, 18.771], [2.681, 9.284, 13.922], [0.687, 8.907, 18.854], [9.448, 5.162, 20.659], [9.445, 7.884, 20.472], [4.197, 5.485, 22.472], [5.902, 2.518, 18.405], [7.696, 9.298, 20.958], [5.948, 1.388, 22.044], [8.49, 0.376, 15.673], [2.196, 2.333, 18.391], [7.759, 1.342, 18.622], [2.458, 9.509, 16.846], [2.448, 1.388, 22.042], [4.21, 8.97, 18.774], [2.446, 5.164, 20.658], [2.996, 1.826, 16.692], [5.85, 9.194, 16.839], [7.42, -0.032, 17.237], [7.698, 0.239, 22.478], [9.449, 6.63, 22.052], [0.697, 7.925, 22.428], [5.949, 6.633, 22.054], [4.064, 3.845, 18.823], [7.692, 7.924, 22.43], [9.536, 5.886, 16.824], [2.998, 2.698, 14.721], [9.7, 2.26, 14.941], [5.929, 1.269, 16.863], [1.741, 6.793, 12.32], [4.161, 0.621, 14.992], [0.21, 8.59, 13.569], [9.012, 9.331, 14.391], [0.772, 5.931, 14.533], [9.619, 5.71, 12.441], [0.412, 0.373, 14.438], [1.138, 10.248, 12.702]]}, "notes_on_the_results": {"known_limit": "Where our DFT code holds a lanthanide's 4f shell in the core, it uses pslibrary's PAW files with an added f projector. That projector was set by agreement with VASP, so a repeat in VASP isn't wholly independent. "}, "run_times": ["melt and quench of 2 cells with the learned potential PET-MAD, 64 runs (155 atoms): 1,913 to 5,503 s each on 4 vCPUs (AMD EPYC, Intel Xeon).", "r²SCAN relaxation in our DFT code, 128 runs (155 atoms): 96 to 713 s each on 16 vCPUs (AMD EPYC, Intel Xeon).", "HSE06 single point in our DFT code, 4 runs (155 atoms): 552 to 812 s each on 16 vCPUs (AMD EPYC)."]}